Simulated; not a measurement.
{"formula": "Li2PaF6", "space_group": "P-31m", "property": "effective masses", "method": {"name": "r²SCAN without spin–orbit coupling or phonons, as the bare bands' conductivity masses, averaged over each edge's carriers at 300 K", "program": "The DFT code and BoltzTraP2 26.3.1"}, "notes": ["A carrier's mass is the harmonic mean over directions.", "The distance to the next band is the least at one k-point, among the states within 0.1 eV of the edge.", "A density-of-states mass is that of one band with both spins which would hold as many carriers.", "The moments are held in their order, which a real crystal may have lost at 300 K. Another order, even of nearly the same energy, can halve or double a heavy mass.", "Values are capped at 50 mₑ. A heavier mass is only rough, and the interpolation's noise can make it far too light.", "In reality an actinide's 5f bands are much changed by spin–orbit coupling and by correlation, which are left out, so the figures for any edge that is made of them are only a rough guide.", "The remaining notes are on the crystal's structure and ground state.", "Few compounds of Pa have been made, so a missing competing phase is likelier than usual.", "A partly filled 5f shell has several states in r²SCAN, and a calculation can end in one that is up to 0.1 eV per atom above the lowest, with another gap and another ranking of the magnetic orders.", "r²SCAN puts the filled 5f levels of protactinium too high and the empty ones too low, so the real gap may be much wider than r²SCAN's, as it was by 1.5 to 2 eV in our tests of three dioxides.", "With spin–orbit coupling a gap in r²SCAN is usually too narrow, so it needn't be nearer the real one than the gap without.", "r²SCAN can choose the wrong magnetic order, or give one to a crystal that really has none."], "caution": "Some of these results are doubtful; see the notes after them.", "structure": {"cell": {"a": 5.066, "c": 4.92}, "sites": [["Li", "2c", "1/3", "2/3", 0], ["Pa", "1b", 0, 0, 0.5], ["F", "6k", 0.3503, 0, 0.2311]], "relaxed_in": "r²SCAN", "starting_structure": "a calculated one from the Open Quantum Materials Database"}, "values": {"electron_mass_mₑ": 41, "electron_masses_by_direction_mₑ": {"in the ab plane": "over 50", "along c": 28}, "electron_density_of_states_mass_mₑ": 27, "effective_density_of_conduction_states_at_300_K_per_cm3": 3.5e+21, "conduction_bottom_at": "A", "distance_to_the_next_conduction_band_of_its_spin_eV": 0.0, "distance_to_the_conduction_bottom_of_the_other_spin_eV": 0.06, "hole_mass_mₑ": "over 50", "hole_masses_by_direction_mₑ": {"in the ab plane": "over 50", "along c": 45}, "hole_density_of_states_mass_mₑ": 18, "effective_density_of_valence_states_at_300_K_per_cm3": 2e+21, "valence_top_at": "Γ", "distance_to_the_next_valence_band_of_its_spin_eV": "over 3", "distance_to_the_valence_top_of_the_other_spin_eV": "over 3"}, "ground_state": {"method": "r²SCAN", "program": "dft", "energy_above_hull_meV_per_atom": 0, "magnetic_order": "ferromagnetic", "kind_of_order_is_decided_in_this_method": false}, "notes_on_the_results": {"notes": ["Electrons, whose edge lies at A: 52 mₑ in the ab plane and 28.5 along c, with a harmonic mean of 40.9. Their density-of-states mass, that of one band with both spins which would hold as many carriers as all their valleys do, is 26.7 mₑ. At the edge's own wavevector, the next band of its spin lies 0.07 eV higher. Among the states within 0.1 eV of the edge, that vertical distance falls to zero. The other spin's edge lies about 0.06 eV higher.", "Holes, whose edge lies at Γ: 77 mₑ in the ab plane and 44.8 along c, with a harmonic mean of 62. Their density-of-states mass, that of one band with both spins which would hold as many carriers as all their valleys do, is 18.4 mₑ. At the edge's own wavevector, the next band of its spin lies 5.47 eV lower. Among the states within 0.1 eV of the edge, that vertical distance falls to about 5.33 eV. The other spin's edge lies about 5.32 eV lower.", "HSE06 puts the conduction bottom at Γ, so the electrons' masses may differ from these.", "The gap of these bands, 1.76 eV, is well under HSE06's, 3.81, so their edges may be other states than the real ones, or have other shapes.", "The remaining notes are on the crystal's structure and ground state.", "The ground state's moments on protactinium are the spins alone, without the orbital moments that spin–orbit coupling brings. The real moments on protactinium, and their order, may be quite different, or they may vanish.", "The magnetic order is undecided, since the lowest states are too close to rank with confidence.", "The gap depends on the order: in r²SCAN and on the same k-points, another state, with opposed spins and no net moment, has a gap that is 0.06 eV wider."], "on_the_method": {"known_error": "We have no test on magnets or on bands as narrow as its electrons' and holes', whose masses depend strongly on the functional, and whose real carriers often hop as small polarons."}}, "run_times": {"this_property": ["r²SCAN single point with band energies, 4 runs (9 atoms, 8×8×8 k-mesh, spin-polarised): from 5 s to 19 s (both of those: bands at 320 k-points) on 16 vCPUs, summing to 49 s.", "BoltzTraP2, band interpolation and Boltzmann transport (9 atoms, 10 bands, 70 irreducible k-points): 18 s on 4 vCPUs (AMD EPYC).", "Together these used 14 vCPU-minutes."]}}